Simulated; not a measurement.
{"formula": "Tl2U3SbO12", "space_group": "C2/m", "property": "Mössbauer parameters", "of": {"nucleus": "121Sb"}, "method": {"name": "r²SCAN", "program": "dft", "known_error": "In our tests its isomer shifts missed 16 measured ones by 0.5 mm/s on average, and its quadrupole couplings missed 83 measured ones of various elements, three of them Sb's, by 10% in the median."}, "notes": ["The parameters are for atoms at rest. Velocities are for the γ ray of 37.13 keV. They are calculated without the U, on the structure and in the magnetic order that r²SCAN+U gave. The coupling is eQVzz, for the ground level's tabulated quadrupole moment Q of −543 mb (Stone, IAEA, INDC(NDS)-0833, 2021).", "The hyperfine field rests on the calculated magnetic order, leaves out its orbital and dipolar parts, and isn't given as a value. At Sb in Pd₂MnSb it was 15% too large (Phys. Rev. C 13, OSTI 7362589).", "The isomer shift is against InSb, from the density at the nucleus by a straight line that is fitted to the measured shifts of 16 sites. In our tests that line put InSb itself at +0.47 mm/s, and not at zero. How well it ranks similar crystals hasn't been tested.", "Spin–orbit coupling is left out, which can move the gradients at and beside Tl, U and Sb. In our tests it moved some heavy elements' by next to nothing, and Bi's in Bi₂Se₃ by over half.", "The gradients are those of the magnetic state, whose order, uneven filling of the orbitals or slight distortion can give a site a gradient or an asymmetry that the structure's symmetry forbids.", "The remaining notes are on the crystal's structure and ground state.", "The ground state's moments on uranium are the spins alone, without the orbital moments that spin–orbit coupling brings. The real moments on uranium, and their order, may be quite different, or they may vanish.", "In our tests on UO₂, CeO₂ and CeF₃, the gap in r²SCAN+U was about 1 to 3 eV too narrow (against the measured gaps in Chen and Kaltsoyannis, J. Phys. Chem. C 126, 11426, 2022; Lukens et al., Chemical Science, 2023; and Itoh et al., Journal of Luminescence, 2009).", "With spin–orbit coupling a gap in r²SCAN+U is usually too narrow, so it needn't be nearer the real one than the gap without.", "r²SCAN+U can choose the wrong magnetic order, or give one to a crystal that really has none.", "With a U, an order of the f orbitals can distort a crystal far more than it really does."], "caution": "The crystal's structure or ground state is in some doubt; see the notes after the results.", "structure": {"cell": {"a": 13.171, "b": 7.969, "c": 7.702, "beta": 123.42}, "sites": [["Tl", "4i", 0.3084, 0, 0.9672], ["U", "2a", 0, 0, 0], ["U", "4f", 0.25, 0.25, 0.5], ["Sb", "2c", 0, 0, 0.5], ["O", "4i", 0.0613, 0, 0.7993], ["O", "4i", 0.3119, 0, 0.569], ["O", "8j", 0.1234, 0.1741, 0.5633], ["O", "8j", 0.1319, 0.1929, 0.1905]], "relaxed_in": "r²SCAN+U (U = 1 eV on uranium)", "starting_structure": "a calculated one from the Alexandria database"}, "values": {"sites": {"Sb": {"isomer_shift_mm_per_s": 8.01, "quadrupole_coupling_mm_per_s": -1.06, "Vzz_1e21_V_per_m2": 2.41, "asymmetry": 0.46, "Vzz_axis": "along b", "contact_hyperfine_field_T": null}}}, "ground_state": {"method": "r²SCAN+U", "program": "dft", "energy_above_hull_meV_per_atom": 36, "magnetic_order": "ferromagnetic", "kind_of_order_is_decided_in_this_method": false}, "notes_on_the_results": {"notes": ["At Sb the calculation gives a contact hyperfine field of −1.6 T, counted as positive along the crystal's net spin moment.", "By Löwdin's projections, Sb's valence shell holds 0.98 s and 1.73 p electrons, of which the p orbital along the axis of Vzz holds 0.57 electrons, and the two across it 0.58 each on average. These counts move charge from anions to cations, so they compare only between sites with like neighbours, and to about 0.03 electron. In our tests an imbalance of under 0.2 electron followed the gradient poorly. In a few test crystals an s electron was worth about −19 mm/s of shift, and a p electron +1.", "The remaining notes are on the crystal's structure and ground state.", "The crystal's relaxation moved far from the starting structure.", "The crystal's relaxation began in space group R-3m with 18 atoms in the primitive cell, and didn't keep that symmetry.", "The magnetic order is undecided, since the lowest states are too close to rank with confidence. The spins lie 7.7 Å or more apart and hardly couple, so they would be paramagnetic at all but the lowest temperatures.", "The electrons with a U may settle in several states, and this is the lowest that a search found in this cell."]}, "run_times": {"this_property": ["r²SCAN single point (18 atoms, 3×3×3 k-mesh, spin-polarised): 83 s on 4 vCPUs (Intel Xeon).", "r²SCAN single point, 2 runs (18 atoms, 5×5×5 k-mesh, spin-polarised): 61 to 81 s each on 16 vCPUs (Intel Xeon).", "r²SCAN single point with electric field gradients (18 atoms, 5×5×5 k-mesh, spin-polarised): 75 s on 16 vCPUs (Intel Xeon).", "Together these used 63 vCPU-minutes."]}}